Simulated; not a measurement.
{"formula": "Tl3Pb2NpTe6", "space_group": "C2/m", "property": "band gap", "method": {"name": "HSE06, without phonons or spin–orbit coupling", "program": "dft", "known_error": "In our tests HSE06 left no gap in two magnets that are measured to have one of about 1 eV or more."}, "notes": ["The calculation keeps the crystal's symmetry, so it could miss a gap that needs orbitals or charges to order, or atoms to pair.", "The remaining notes are on the crystal's structure and ground state.", "A partly filled 5f shell has several states in r²SCAN, and a calculation can end in one that is up to 0.1 eV per atom above the lowest, with another gap and another ranking of the magnetic orders. In our tests, r²SCAN's volumes for metals with moments on uranium, plutonium or americium ran from 6% too small to 15% too large.", "The ground state's moments on neptunium are the spins alone, without the orbital moments that spin–orbit coupling brings. The real moments on neptunium, and their order, may be quite different, and in many such metals they vanish.", "DFT can miss strong correlation in the 5f bands of neptunium, so the real states at the Fermi level may be quite different.", "r²SCAN+rVV10 can give a metal moments that are too large, or that the real one lacks, and can choose the wrong order."], "caution": "The crystal's structure or ground state is in some doubt; see the notes after the results.", "values": {"band_gap_eV": 0.0}, "structure": {"cell": {"a": 7.896, "b": 13.628, "c": 8.16, "beta": 108.79}, "sites": [["Tl", "2a", 0, 0, 0], ["Tl", "4g", 0, 0.3277, 0], ["Pb", "4h", 0, 0.1642, 0.5], ["Np", "2d", 0, 0.5, 0.5], ["Te", "4i", 0.2649, 0, 0.7359], ["Te", "8j", 0.2335, 0.3418, 0.7276]], "relaxed_in": "r²SCAN+rVV10", "starting_structure": "a calculated one from the Alexandria database"}, "ground_state": {"method": "r²SCAN+rVV10", "program": "dft", "energy_above_hull_meV_per_atom": 55, "band_gap_eV": 0.0, "band_gap_with_spin_orbit_eV": 0.0, "magnetic_order": "ferromagnetic", "kind_of_order_is_decided_in_this_method": false}, "notes_on_the_results": {"notes": ["Neither spin has a gap at the Fermi level in HSE06.", "The remaining notes are on the crystal's structure and ground state.", "The magnetic order is undecided, since the states that were compared may fill their orbitals differently."]}, "run_times": {"this_property": ["HSE06 single point with band energies (12 atoms, 36 k-points, bands at 10 k-points, spin-polarised): 11 min on 32 vCPUs (Intel Xeon).", "PBEsol+U single point, 4 runs (12 atoms, 8 k-points, spin-polarised): 18 s to 2.4 min each on 4 vCPUs (Intel Xeon), summing to 4.4 min.", "PBEsol+U search for the lowest filling of the orbitals (12 atoms, 8 k-points, spin-polarised, light settings): 6.3 min on 4 vCPUs (Intel Xeon).", "HSE06 single point with band energies, with its SCF unconverged, 6 runs (12 atoms, 36 k-points, bands at 10 k-points, spin-polarised): 3.3 to 12 min each on 32 vCPUs (Intel Xeon), summing to 45 min.", "Together these used 31 vCPU-hours."]}}